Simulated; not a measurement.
{"formula": "Hf5Ge2Sb2", "space_group": "Cmce", "property": "plasma frequency and Fermi velocity", "method": {"name": "r²SCAN", "program": "The DFT code and BoltzTraP2 26.3.1", "known_error": "In our tests on 28 metals, its plasma frequencies missed the measured ones by 13% in the median and were mostly too high, most of all in the magnets Fe and FeSn, at 1.7 and 2.6 times the measured."}, "notes": ["BoltzTraP2 interpolated the bands from 1679 irreducible k-points. The sums over the Fermi surface are at 300 K, without spin–orbit coupling. The plasma frequency is Drude's, unscreened. All electrons are taken to have one mean free path λ, which isn't calculated. Correlations that make electrons heavier are left out."], "structure": {"cell": {"a": 14.078, "b": 7.289, "c": 7.237}, "sites": [["Hf", "4a", 0, 0, 0], ["Hf", "16g", 0.1265, 0.1605, 0.3349], ["Ge", "8f", 0, 0.1339, 0.6318], ["Sb", "8d", 0.2061, 0, 0]], "relaxed_in": "r²SCAN", "starting_structure": "a calculated one from the Alexandria database"}, "values": {"plasma_frequency_eV": 2.17, "rms_fermi_velocity_1e5_m_per_s": 3.24, "resistivity_times_mean_free_path_1e-16_ohm_m2": 36.2, "lowest_plasma_frequency_eV": 1.83, "highest_plasma_frequency_eV": 2.37, "resistivity_times_mean_free_path_along_best_axis_1e-16_ohm_m2": 29.8, "resistivity_times_mean_free_path_along_worst_axis_1e-16_ohm_m2": 51.1}, "ground_state": {"method": "r²SCAN", "program": "dft", "energy_above_hull_meV_per_atom": 11, "magnetic_order": "none"}, "notes_on_the_results": {"notes": ["The plasma frequency is 2.37 eV along b, 2.28 along a and 1.83 along c, with a root mean square of 2.17. On their own k-mesh, these sums have 0.35 states per eV and atom at the Fermi level.", "The resistivity times λ is 29.8 × 10⁻¹⁶ Ω m² along b, 33.5 along a and 51.1 along c, with a harmonic mean of 36.2."]}, "run_times": {"this_property": ["r²SCAN single point with band energies, 10 runs (18 atoms, 128 k-points): from 20 s (bands at 42 k-points) to 5.0 min (bands at 839 k-points) on 16 vCPUs (Intel Xeon), summing to 23 min.", "BoltzTraP2, band interpolation and Boltzmann transport, 5 runs (18 atoms, 10 bands): from 2 s (42 irreducible k-points) to 16 s (1,679 irreducible k-points) on 4 vCPUs (Intel Xeon), summing to 29 s.", "Together these used 6.2 vCPU-hours."]}}